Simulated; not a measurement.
{"formula": "HfZrO4", "space_group": "P2_1", "property": "point defect", "of": {"defect": "Mg on Zr's site"}, "method": {"name": "r²SCAN supercell at one k-point, searched from several starting structures in PBEsol, corrected for its size, and set against HSE06's band edges, with the energies of the states that are stable or nearly so from a larger supercell of 192 atoms", "program": "VASP 6.6.1, with our DFT code for the band edges and the permittivity, and pydefect 0.10.1 for the correction", "known_error": "This sort of defect wasn't checked systematically, but donors' levels deeper than 0.1 eV were 0.4 eV from measured ones on average, and anion vacancies' 0.6 eV; formation energies were 0.5 eV off for Schottky and Frenkel pairs, nearly all in halides, and a like calculation of neutral oxygen vacancies was 0.8 eV off; those tests had no larger supercell."}, "notes": ["Charges from 0 to −2 were calculated, in a supercell of 96 atoms whose images lie 10.5 Å apart. There, at one mean-value k-point, away from Γ, VASP relaxed 26 defect structures with PBEsol, and then, with r²SCAN, the best at each charge that the defect held. A relaxation stops, often at its first step in the second functional, once it is predicted to gain under 4 meV more in the first or 8 meV in the second, and that gain is counted. One that runs out of steps may have up to 50 meV left. The size correction (after Kumagai and Oba) uses a static permittivity of 20 to 26 by axis.", "This Mg has no valence electron left to give once the defect's charge is −2, so at 0 the further holes are on the host's atoms. Only the nearest neighbours are listed, so longer bonds may be left out. HSE06 often makes so wide a gap too narrow, by a few tenths of an eV or, in the widest, by over 2 eV, so levels may lie further from one edge or both than is given, and one just inside the true gap may be missed. The edges' error also passes into the formation energies of charged states, and of those with a shallow or localised carrier.", "The remaining notes are on the crystal's structure and ground state.", "The gap in r²SCAN is typically 20 to 30% too narrow, by our tests."], "values": {"host_band_gap_eV": 5.71, "stable_charges": [0, -2], "further_charges_may_be_stable": true, "transition_levels": [{"charges": "0/-2", "above_valence_band_eV": 1.24, "below_conduction_band_eV": 4.46}], "formation_energy_with_fermi_level_at_valence_band_top_eV": {"0": 3.02, "-1": 4.39, "-2": 5.51}, "formation_energy_with_fermi_level_in_mid_gap_eV": -0.2, "growth_for_these_energies": {"favours_the_defect": "most", "chemical_potentials_from_elements_at_0_K_eV": {"Mg": -4.85, "Zr": -9.03}, "in_equilibrium_with": ["the phases into which the crystal would decompose, in its place", "O₂ gas at 1000 K and 1 bar", "solid ZrO₂ from the Materials Project", "solid MgO from the Materials Project"]}, "capture_of_a_carrier": {"charge_before": 0, "captures": "electron", "zero_phonon_line_eV": 4.34, "relaxation_energy_eV": 3.78, "mean_phonon_energy_meV": 61, "huang_rhys_factor": 62.1, "classical_barrier_to_nonradiative_capture_eV": 0.02, "emission_peak_if_radiative_eV": null, "emission_width_at_300_K_eV": null}}, "structure": {"cell": {"a": 5.051, "b": 5.078, "c": 5.267, "beta": 90.03}, "sites": [["Hf", "2a", 0.2324, 0, 0.032], ["Zr", "2a", 0.2341, 0.5011, 0.4687], ["O", "2a", 0.0367, 0.2498, 0.7327], ["O", "2a", 0.0386, 0.7501, 0.7709], ["O", "2a", 0.428, 0.1387, 0.3662], ["O", "2a", 0.4338, 0.6433, 0.133]], "relaxed_in": "r²SCAN", "starting_structure": "an ordered model of a disordered alloy, made by putting other elements into a structure from the Materials Project or the Crystallography Open Database and relaxing it with the learned potential PET-OMat"}, "ground_state": {"method": "r²SCAN", "program": "our DFT code", "energy_above_hull_meV_per_atom": 19, "magnetic_order": "none"}, "notes_on_the_results": {"notes": ["Aligned by the mean electrostatic potential, HSE06's valence-band top lies 0.72 eV below r²SCAN's, and its conduction-band bottom 0.42 eV above r²SCAN's, whose gap is 4.57 eV with the supercell's settings. These values leave out spin–orbit coupling, which narrows the ground state's gap by 0.03 eV. Unless it is said below, a deep level stays put while those edges move, so its depth changes by that edge's shift.", "With r²SCAN, VASP also relaxed the states that are stable or nearly so in a larger supercell, of 192 atoms whose images lie 14.3 Å apart, and corrected them likewise. That changed their energies by −0.01 eV at 0, +0.02 eV at −1 and +0.03 eV at −2. The results include those changes, while the structures, the relaxation that follows a capture and any other state's energy are the first cell's. Counting from the valence-band top, the first cell alone gave (0/−2) at 1.22 eV.", "The level (0/−2) takes more than one electron at once (negative U), and there the charge −1 lies 0.12 eV higher.", "At a charge of −2, it has 6 O at 2.06 to 2.29 Å, where Zr had 7 O at 2.04 to 2.26 Å (of which 1 O is now 2.53 Å away). At a charge of 0, it has 7 O at 1.97 to 2.38 Å, where Zr had 7 O at 2.04 to 2.26 Å, and lies 0.3 Å off the site, and one O atom has moved 0.9 Å off its site, and two O have formed a bond of 1.52 Å.", "These energies put the crystal 19 meV per atom above its competing phases of other formulas, which is within the functional's error, so it is taken as level with them, which narrows the chemical potentials' range or fixes them.", "At a charge of 0 the defect can capture an electron from the conduction-band bottom, which frees 4.34 eV. The atoms then move, by 5.4 amu^½ Å in mass-weighted distance, and give 3.78 eV to phonons, so the emission peaks at 0.56 eV. Of that relaxation, 0.28 eV is the correction for the cell's size, mostly for the ions' polarisation beyond it. The motion and its forces are only those within the cell. By the forces that set off that motion, the phonons' mean energy is 61 meV, and so the Huang–Rhys factor is 62. That makes the band 1.13 eV wide at half its height in the cold, and 1.24 eV at 300 K. The two states' parabolas cross 0.02 eV up, which is the classical barrier to capture without light. Any error in HSE06's gap passes into these energies. This capture is at the level (0/−1), 1.37 eV above the valence-band top and 4.34 eV below the conduction-band bottom. That isn't among the levels above, since the state at a charge of −1 misses being stable by 0.12 eV where it comes nearest. In that state, with one unpaired electron and 53% of the atoms' spin on one O, it has 7 O at 2.06 to 2.51 Å, where Zr had 7 O at 2.04 to 2.26 Å. Stiff modes rule the phonons' mean energy, so the Huang–Rhys factor is a lower bound. By these energies so much of what the capture frees goes to phonons that it would hardly give light, so its peak and width are only for information. The electron is taken from its band's edge, though by this method it first traps itself in this crystal, by 0.38 eV, which would lower the zero-phonon line by as much. In our tests in GaN, this method's emission peaks were 0.15 to 0.9 eV too low.", "No run was made at a positive charge, since the search stops where PBEsol shows no level of the defect's own for more holes, so such a state isn't ruled out.", "O₂ is taken as no richer than at 1000 K and 1 bar, and all else is at 0 K. With the Fermi level less than 2.95 eV below the conduction-band bottom its energy is below zero, so it would form until it had pushed the Fermi level back.", "The functionals r²SCAN, HSE06 and DD-RSH-CAM agree that this defect can turn negative (an acceptor level), and that it is stable at a charge of 0 and −2. A level counts here however deep it is, and needn't dope the crystal. Further charges may be stable in each. The one level that can be compared is (0/−2): r²SCAN, HSE06 and DD-RSH-CAM put it 22%, 24% and 31% of the way up their gaps, and differ by 9% of the gap. These results aren't independent: each hybrid starts from r²SCAN's structures and spins and tries no other charge, and r²SCAN takes HSE06's band edges."]}, "run_times": {"this_property": ["Our DFT code, r²SCAN single point (12 atoms, 90 k-points): 17 s on 4 vCPUs (Intel Xeon Platinum 8488C).", "Our DFT code, HSE06 single point with band energies (12 atoms, 36 k-points, bands at 9 k-points): 2.0 min on 16 vCPUs (AMD EPYC).", "Our DFT code, r²SCAN single point with band energies (12 atoms, 128 k-points, bands at 4 k-points): 21 s on 4 vCPUs (Intel Xeon).", "Our DFT code, r²SCAN DFPT Γ-point phonons, permittivity and Born charges with their ground state (12 atoms, 90 k-points, further k-points of its own for the field's response): 1.8 min on 4 vCPUs (Intel Xeon 6975P-C).", "pydefect, finite-size charge corrections, 13 runs: 2 to 3 s each on 4 vCPUs, summing to 29 s.", "Its runs, timed or not, include those on the perfect crystal, and any on an element, but not those behind its hull of competing phases."]}}